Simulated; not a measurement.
{"formula": "Ba4Ta2O9", "space_group": "C2/c", "property": "refractive index and optical absorption", "method": {"name": "r²SCAN by independent particles, moved to HSE06's gap, without excitons, local fields, phonons or spin–orbit coupling", "program": "dft", "known_error": "In our tests on 54 crystals with direct gaps over 1.2 eV, it missed the refractive index measured below the gap by 3% on average, while Abbe numbers were about a quarter too high, and absorption near the edge was often only half the measured."}, "notes": ["The onsets share the error of HSE06's gap. In our tests on 35 oxides of early transition metals to which it gave over 4 eV, HSE06's gap was always wider than the measured one, mostly an edge of absorption, by 1.0 eV on average.", "The remaining notes are on the crystal's structure and ground state.", "In a wide-gap oxide of Ti, V, Nb, Ta, Mo or W, the gap in r²SCAN is typically 0 to 15% below the measured edge of absorption, by our tests."], "caution": "The crystal's structure or ground state is in some doubt; see the notes after the results.", "values": {"refractive_index_at_long_wavelengths": 1.97, "electronic_permittivity": 3.89, "refractive_index_at_589_nm": 2.01, "refractive_index_at_589_nm_by_polarisation": {"nearly perpendicular to the ab plane": 1.99, "at 7° from a": 2.02, "along b": 2.03}, "birefringence_at_long_wavelengths": 0.039, "birefringence_at_589_nm": 0.042, "abbe_number": 36, "onset_of_direct_absorption_at_1_per_μm_eV": 5.31, "onset_above_band_gap_eV": 0.34, "onset_of_direct_absorption_at_10_per_μm_eV": 5.63, "direct_absorption_at_589_nm_per_μm": 0, "efficiency_of_an_ideal_solar_cell_0.5_μm_thick_by_direct_absorption_percent": 0.0}, "structure": {"cell": {"a": 10.234, "b": 6.029, "c": 16.181, "beta": 90.51}, "sites": [["Ba", "4a", 0, 0, 0], ["Ba", "4e", 0, 0.0138, 0.25], ["Ba", "8f", 0.165, 0.4864, 0.614], ["Ta", "8f", 0.1683, 0.487, 0.831], ["O", "4e", 0, 0.4774, 0.25], ["O", "8f", 0.0697, 0.2537, 0.8805], ["O", "8f", 0.1136, 0.2889, 0.4041], ["O", "8f", 0.173, 0.0782, 0.1131], ["O", "8f", 0.241, 0.2208, 0.7435]], "relaxed_in": "r²SCAN", "starting_structure": "a calculated one from the Materials Project"}, "ground_state": {"method": "r²SCAN", "program": "dft", "energy_above_hull_meV_per_atom": 20, "magnetic_order": "none"}, "notes_on_the_results": {"notes": ["Every transition is moved up by 1.00 eV, which makes the least direct gap 5.12 eV, as in HSE06. The band gap in HSE06 is 4.98 eV, and without phonons nothing is absorbed between the two.", "The transition across r²SCAN's least direct gap, at Γ, is weak: its Kane energy 2|p|²/m is 0.02 eV, as a mean over polarisations. That is summed over the 2 transitions within about 0.03 eV of the lowest. The first transition at that point whose mean Kane energy is 1 eV or more lies 0.41 eV higher.", "The polarisations' onsets lie close together: their spread, from where one reaches 1 per μm to where all do, is 0.06 eV.", "Up to 12 eV, the mean ε₂, smoothed by 0.1 eV, has peaks of 5.0 at 7.5 eV, 4.3 at 9.3 eV and 4.6 at 10.5 eV.", "The remaining notes are on the crystal's structure and ground state.", "The crystal's relaxation began in space group P2_1/c with 60 atoms in the primitive cell, and ended within 0.03 Å of the higher symmetry of space group C2/c.", "The crystal lies 20 meV per atom above another structure of this formula, one from the Materials Project in space group P6_3/m."]}, "run_times": {"this_property": ["HSE06 single point with band energies (30 atoms, 12 k-points, bands at 5 k-points): 30 s on 16 vCPUs (Intel Xeon).", "r²SCAN single point with independent-particle optics (30 atoms, 42 k-points, 281 bands, k·p interpolation between the k-points): 68 s on 16 vCPUs (Intel Xeon).", "r²SCAN single point with independent-particle optics (30 atoms, 42 k-points, 1 k-point for the optics, 116 empty bands): 21 s on 16 vCPUs (AMD EPYC).", "Together these used 32 vCPU-minutes."]}}